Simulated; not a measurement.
{"formula": "InMo3Te3", "space_group": "P6_3/m", "property": "band gap", "method": {"name": "HSE06, without phonons or spin–orbit coupling, but for the values that name the coupling", "program": "dft", "known_error": "In our tests HSE06 closed several narrow gaps, of up to 0.3 eV, and an optical one of 0.75 eV. A zero can also be false where the real crystal has a lower symmetry."}, "notes": ["The calculation keeps the crystal's symmetry, so it could miss a gap that needs orbitals or charges to order, or atoms to pair."], "structure": {"cell": {"a": 9.456, "c": 4.581}, "sites": [["In", "2c", "1/3", "2/3", 0.25], ["Mo", "6h", 0.03, 0.1736, 0.25], ["Te", "6h", 0.373, 0.3073, 0.25]], "relaxed_in": "r²SCAN+rVV10", "starting_structure": "a calculated one from the Materials Project"}, "values": {"band_gap_eV": 0.0, "band_gap_with_spin_orbit_eV": 0.0}, "measured": ["Measured: band gap 0 eV (a metal, no gap)."], "ground_state": {"method": "r²SCAN+rVV10", "program": "dft", "energy_above_hull_meV_per_atom": 0, "band_gap_eV": 0.0, "band_gap_with_spin_orbit_eV": 0.0, "magnetic_order": "none"}, "notes_on_the_results": {"notes": ["The valence and conduction bands overlap, by at least 0.20 eV.", "When HSE06 is made self-consistent with spin–orbit coupling, any gap is still under 0.05 eV."]}, "run_times": {"this_property": ["HSE06 single point with band energies (14 atoms, 54 k-points, bands at 7 k-points): 3.9 min on 16 vCPUs (Intel Xeon).", "HSE06 single point (14 atoms, 54 k-points): 47 s on 16 vCPUs (AMD EPYC).", "HSE06+SOC single point with band energies (14 atoms, 54 k-points, bands at 1 k-point): 22 min on 16 vCPUs (AMD EPYC).", "Together these used 7.1 vCPU-hours."]}}